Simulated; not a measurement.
{"formula": "In4Sn3O12", "space_group": "P1", "property": "second-order optical susceptibility", "method": {"name": "r²SCAN perturbation theory to third order, for the electrons at low frequency with the ions held", "program": "The DFT code, with our own scripts for the figures over directions", "known_error": "In our tests on 17 crystals with gaps over 1.5 eV in r²SCAN, a main entry was typically 15% from the one measured with infrared light and at worst 3 times it, in NaNO₂, and small entries were far rougher."}, "notes": ["The response has local fields but no excitons, and keeps r²SCAN's own gap, which is about 1.8 eV on its k-mesh, though a mesh can miss the band edges.", "d is half of χ⁽²⁾, in Voigt's notation with x along a and y in the plane of a and b. Symmetry, and Kleinman's at low frequency, gives the entries that aren't listed, and all change sign in the inverted crystal.", "A powder's d is Kurtz and Perry's root mean square over orientations, which ignores phase matching. The largest d is a size, without its sign.", "Miller's ratio is the powder's d over the cube of the mean linear susceptibility.", "Where a cation has a lone pair, as Pb, Bi and Sn can, r²SCAN can greatly overstate the polar distortion, as it did in PbTiO₃ and Sn₂P₂S₆.", "The values leave out spin–orbit coupling.", "The remaining notes are on the crystal's structure and ground state.", "The gap of an oxide of Zn, Cd, In or tetravalent Sn in r²SCAN is often half the real one."], "structure": {"cell": {"a": 6.214, "b": 6.28, "c": 12.418, "alpha": 99.69, "beta": 99.26, "gamma": 99.4}, "sites": [["In", "1a", 0, 0, 0], ["In", "1a", 0.0014, 0.0001, 0.5053], ["In", "1a", 0.0874, 0.2599, 0.2806], ["In", "1a", 0.2528, 0.5538, 0.0445], ["In", "1a", 0.5366, 0.1795, 0.6495], ["In", "1a", 0.7051, 0.4706, 0.9129], ["In", "1a", 0.7098, 0.4728, 0.4164], ["In", "1a", 0.79, 0.7312, 0.6952], ["Sn", "1a", 0.0821, 0.2639, 0.7804], ["Sn", "1a", 0.2546, 0.5438, 0.5466], ["Sn", "1a", 0.3961, 0.8681, 0.8461], ["Sn", "1a", 0.3989, 0.8659, 0.3477], ["Sn", "1a", 0.5314, 0.1893, 0.147], ["Sn", "1a", 0.7909, 0.7311, 0.1917], ["O", "1a", 0.0806, 0.9118, 0.2917], ["O", "1a", 0.0861, 0.9382, 0.8072], ["O", "1a", 0.2168, 0.2991, 0.6443], ["O", "1a", 0.2191, 0.2773, 0.1373], ["O", "1a", 0.2939, 0.5526, 0.8727], ["O", "1a", 0.2999, 0.5591, 0.3832], ["O", "1a", 0.3417, 0.9788, 0.5006], ["O", "1a", 0.3511, 0.9564, 0.01], ["O", "1a", 0.4379, 0.7722, 0.684], ["O", "1a", 0.4612, 0.7522, 0.1928], ["O", "1a", 0.4808, 0.1815, 0.8179], ["O", "1a", 0.4924, 0.1754, 0.3099], ["O", "1a", 0.5633, 0.452, 0.5561], ["O", "1a", 0.5738, 0.4406, 0.0571], ["O", "1a", 0.7076, 0.8056, 0.8861], ["O", "1a", 0.7156, 0.8106, 0.3901], ["O", "1a", 0.7977, 0.0399, 0.1412], ["O", "1a", 0.808, 0.4504, 0.2523], ["O", "1a", 0.8265, 0.0466, 0.6458], ["O", "1a", 0.8275, 0.4453, 0.7567], ["O", "1a", 0.9671, 0.6919, 0.0608], ["O", "1a", 0.9795, 0.2852, 0.9337], ["O", "1a", 0.9858, 0.6834, 0.5573], ["O", "1a", 0.9874, 0.2875, 0.4392]], "relaxed_in": "r²SCAN", "starting_structure": "a calculated one from the Materials Project"}, "values": {"powder_d_pm_per_V": 0.37, "largest_d_with_pump_and_harmonic_polarised_alike_pm_per_V": 0.73, "light_polarised_for_that_d": "at θ = 83° from z and φ = −142° from x", "d_pm_per_V": {"d33": 0.36, "d16": 0.31, "d11": 0.3, "d12": 0.2, "d14": -0.17, "d13": -0.13, "d22": 0.12, "d32": 0.09, "d23": -0.03, "d31": -0.01}, "refractive_indices_for_light_polarised": {"at θ = 75° from z and φ = −155° from x": 2.099, "at θ = 86° from z and φ = −64° from x": 2.099, "at θ = 15° from z and φ = 40° from x": 2.103}, "miller_ratio_pm_per_V": 0.009}, "ground_state": {"method": "r²SCAN", "program": "dft", "energy_above_hull_meV_per_atom": 39, "magnetic_order": "none"}, "run_times": {"this_property": ["r²SCAN DFPT Raman tensors and χ⁽²⁾ with their ground state (38 atoms, 32 k-points, 108-point k-mesh for the density and further k-points of its own for the field's response): 1.9 h on 16 vCPUs (Intel Xeon)."]}}